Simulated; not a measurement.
{"formula": "Y4B3C4", "space_group": "P-1", "property": "orbital make-up of the electronic states", "method": {"name": "r²SCAN, with Löwdin's projections of the states", "program": "our DFT code", "known_error": "In our tests on 61 crystals, our DFT code and VASP agreed within 0.05 eV on a centre and 1 point on a share nine times in ten, but another choice of orbitals often changes a share by 10 to 60% of itself, and typically moves a centre by 0.1 eV, or by 0.3 for an early metal's d and 0.7 for a metal's p."}, "notes": ["Our DFT code projects the states on free atoms' orbitals, made orthogonal by Löwdin's method, and our own script averages over energy, so counts and shares are approximate.", "A shell's centre is the mean energy of the middle 80% of its filled states, over all its element's atoms, and its marks are the means around their 10% and 90% points. Its count includes its share of the bonds, so a formally empty shell has one too.", "Energies are from the Fermi level, and states are counted down to −17 eV. A shell may have gaps between its marks, so its centre is a mean and needn't be a level. Weight in a distant band can pull a mark far out, and the centre too.", "Densities of states are of both spins, and are converged to about 5%, except beside narrow peaks and in dips. Those at the Fermi level are averaged over about 0.1 eV, so beside a steep edge they take in its tail.", "The rest of the states lies in shells that aren't named, such as most elements' outer s, or in no orbital, as between the atoms. Most metals' empty p shells aren't projected on, so their neighbours' counts and shares take in part of that weight.", "The d shell of Y is wide enough to take in part of the neighbours' states, so its weight in the filled states and at the Fermi level can be too high."], "values": {"filled_shells": {"Y 4d": {"electrons_per_atom": 1.8, "centre_eV": null, "lower_mark_eV": null, "upper_mark_eV": -0.8}, "B 2p": {"electrons_per_atom": 2.4, "centre_eV": null, "lower_mark_eV": null, "upper_mark_eV": -1.9}, "C 2p": {"electrons_per_atom": 3.4, "centre_eV": -3.14, "lower_mark_eV": -5.5, "upper_mark_eV": -1.2}}, "states_at_the_fermi_level_per_eV_per_atom": 0.17, "mean_states_per_eV_per_atom_in_ranges_from_the_fermi_level": {"−1.5 to 0 eV": 0.26, "−0.3 to 0 eV": 0.16, "0 to 0.3 eV": 0.17, "0 to 1.5 eV": 0.21}, "shares_at_the_fermi_level_percent": {"Y 4d": 55, "C 2p": 22, "B 2p": 19, "the rest": 4}, "states_at_the_fermi_level_per_eV_per_atom_of_its_element": {"Y 4d": 0.25, "B 2p": 0.11, "C 2p": 0.1}}, "structure": {"cell": {"a": 3.571, "b": 3.604, "c": 11.995, "alpha": 92.61, "beta": 97.17, "gamma": 90.2}, "sites": [["Y", "2i", 0.2257, 0.9778, 0.3487], ["Y", "2i", 0.3685, 0.5506, 0.8621], ["B", "1a", 0, 0, 0], ["B", "2i", 0.1966, 0.5071, 0.5469], ["C", "2i", 0.1263, 0.9406, 0.1185], ["C", "2i", 0.2803, 0.5254, 0.6702]], "relaxed_in": "r²SCAN", "starting_structure": "a calculated one from the Open Quantum Materials Database"}, "ground_state": {"method": "r²SCAN", "program": "our DFT code", "energy_above_hull_meV_per_atom": 0, "magnetic_order": "none"}, "notes_on_the_results": {"notes": ["Part of Y 4d lies far down, among the s bands, which pull its lower mark down to −9.8 eV, and can pull its centre too, which comes out at −3.33 eV, so neither is given as a value.", "Part of B 2p lies far down, among the s bands, which pull its lower mark down to −11.4 eV, and can pull its centre too, which comes out at −5.00 eV, so neither is given as a value.", "Within 1.5 eV of the Fermi level the density of states, per eV and atom and averaged over about 0.1 eV, is highest (0.39) at −1.15 eV. Within 1.5 eV of the Fermi level it is lowest (0.15) at +0.90 eV."]}, "run_times": {"this_property": ["Our DFT code, r²SCAN single point with density of states (11 atoms, 300 k-points, 2,052-point k-mesh for the density of states): 33 s on 16 vCPUs (AMD EPYC)."]}}